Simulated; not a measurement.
{"formula": "BaWN3", "space_group": "P1", "property": "relaxed structure and formation energy", "method": {"name": "r²SCAN", "program": "our DFT code", "known_error": "On compounds other than oxides and halides in our tests, it missed measured formation enthalpies by 0.06 eV per atom and volumes by 1.6% on average. Its competing phases and elements may have used any of our builds. Put on one zero, their energies agreed within 0.13 meV per atom in nine of ten, but about one magnetic run in fifty ended in another state."}, "notes": ["A learned potential took the relaxation's first steps, and DFT finished it. No distortion of lower symmetry was looked for, except any that an order of spins or orbitals brings, so the crystal may be unstable against one.", "The values with spin–orbit coupling rest on a further run, with no atom moved. All the others leave it out. In our tests on six compounds, our DFT code and VASP differed by 0.01 eV per atom on average in the coupling's effect on the formation energy.", "The hull is built from a list of measured and predicted phases of these elements, in the same method. Most of those were relaxed by a learned potential and then loosely by DFT, which in a few left the potential's cell as it was.", "In our tests the cohesive energies of 22 transition metals missed by 0.4 eV per atom on average, and a compound carries its elements' errors in proportion.", "A label such as Ba1 counts that element's sites, in the structure's order.", "The formation energy is relative to bcc Ba, bcc W and N₂ molecules.", "The gap in r²SCAN is typically 20 to 30% too narrow, by our tests."], "structure": {"cell": {"a": 3.722, "b": 6.61, "c": 6.881, "alpha": 111.93, "beta": 95.76, "gamma": 91.08}, "sites": [["Ba", "1a", 0, 0, 0], ["Ba", "1a", 0.0499, 0.5378, 0.4755], ["W", "1a", 0.4686, 0.5105, 0.9917], ["W", "1a", 0.5409, 0.0359, 0.4859], ["N", "1a", 0.0641, 0.0992, 0.4343], ["N", "1a", 0.505, 0.3424, 0.1423], ["N", "1a", 0.5158, 0.8004, 0.1824], ["N", "1a", 0.5461, 0.8783, 0.6452], ["N", "1a", 0.6443, 0.3697, 0.6987], ["N", "1a", 0.942, 0.4842, 0.8613]], "relaxed_in": "r²SCAN", "before_relaxation": {"source": "a calculated one from the Alexandria database", "space_group": "P1", "cell": {"a": 3.756, "b": 6.682, "c": 6.976, "alpha": 112.27, "beta": 95.99, "gamma": 91.08}, "sites": [["Ba", "1a", 0, 0, 0], ["Ba", "1a", 0.0535, 0.5378, 0.4728], ["W", "1a", 0.4691, 0.5119, 0.9892], ["W", "1a", 0.5453, 0.0364, 0.4837], ["N", "1a", 0.0663, 0.0995, 0.4333], ["N", "1a", 0.5059, 0.3443, 0.1399], ["N", "1a", 0.5169, 0.8026, 0.1802], ["N", "1a", 0.5528, 0.8776, 0.6414], ["N", "1a", 0.6493, 0.3705, 0.6974], ["N", "1a", 0.9427, 0.4855, 0.8587]]}}, "values": {"formation_energy_eV_per_atom": -0.786, "energy_above_hull_meV_per_atom": 45, "cohesive_energy_eV_per_atom": 5.66, "band_gap_eV": 1.14, "gap_is_direct": false, "least_direct_gap_eV": 1.52, "density_g_per_cm3": 7.74, "volume_Å3_per_atom": 15.59, "magnetic_order": "none", "formation_energy_with_spin_orbit_eV_per_atom": -0.773, "band_gap_with_spin_orbit_eV": 1.1, "least_direct_gap_with_spin_orbit_eV": 1.51, "dimensions_of_bonding": 3, "is_polar": true, "nearest_neighbours_Å": {"N–N": 1.46, "W–N": 1.77, "Ba–N": 2.67}, "neighbours": {"Ba1": "8 N at 2.67 to 3.21 Å [1 more N at 3.67 Å]", "Ba2": "8 N at 2.70 to 3.03 Å [2 more N at 3.60 to 3.65 Å]", "W1": "5 N at 1.78 to 2.06 Å", "W2": "5 N at 1.77 to 2.14 Å [WN₅ square pyramid]", "N1 and N3": "2 W at 1.86 to 2.08 Å (142 to 152° apart) and 2 Ba at 2.79 to 2.86 Å", "N2 and N4": "1 W at 1.77 to 1.78 Å and 4 Ba at 2.67 to 3.21 Å", "N5 and N6": "1 N at 1.46 Å, 2 W at 2.04 to 2.14 Å and 2 Ba at 2.75 to 3.18 Å"}, "shortest_distances_of_other_pairs_Å": {"Ba–W": 3.65, "Ba–Ba": 3.72, "W–W": 3.72}, "lowest_mixture_of_other_formulas": [{"formula": "Ba2W2N5", "space_group": "C2/m", "share_of_atoms": 0.9, "formation_energy_eV_per_atom": -0.921, "structure_is_from": "Alexandria"}, {"formula": "N2", "space_group": "Pa-3", "share_of_atoms": 0.1, "formation_energy_eV_per_atom": -0.016, "structure_is_from": "the Materials Project"}], "energy_above_that_mixture_meV_per_atom": 45}, "notes_on_the_results": {"notes": ["Through its 8 N, each Ba shares faces with 4 Ba, edges with 4 W, and corners with 4 Ba and 4 W. Through its 5 N, each W shares edges with 4 Ba, and corners with 4 Ba and 4 W (W–N–W 126 to 152°).", "Another structure of this formula, one from the Materials Project in space group P2_1/c, lies 8 meV per atom below the crystal. That structure has a formation energy of −0.793 eV per atom and 16.8 Å³ per atom, and is listed with 20 atoms in its primitive cell. On its own mesh of k-points, that structure's gap is 1.8 eV in r²SCAN.", "The relaxed crystal is itself among the listed phases, one built by analogy with a form of SrWN₃.", "No moments survive from a start with parallel spins.", "The band gap is indirect, from the zone-boundary point k = (0.5, 0.5, −0.5) to Γ. The least direct gap lies at Γ. Here k is in the reciprocal axes of the conventional cell."]}, "run_times": {"relaxation_and_ground_state": ["The learned potential PET-MAD, first guess at the structure, which DFT may not use (10 atoms): 19 s on 4 vCPUs (AMD EPYC).", "Our DFT code, r²SCAN single point, 2 runs (10 atoms): 5 s (48 k-points) and 17 s (54 k-points, spin-polarised) on 4 vCPUs (AMD EPYC).", "Our DFT code, r²SCAN single point (10 atoms, 250 k-points): 11 s on 16 vCPUs (AMD EPYC).", "Our DFT code, r²SCAN relaxation (10 atoms, 54 k-points, 9 steps): 9 s on 16 vCPUs (AMD EPYC).", "Our DFT code, r²SCAN single point with band energies (10 atoms, 54 k-points, bands at 214 k-points): 8 s on 16 vCPUs (AMD EPYC).", "Our DFT code, r²SCAN single point with band energies (10 atoms, 54 k-points, bands at 29 k-points): 7 s on 4 vCPUs (AMD EPYC).", "Our DFT code, r²SCAN+SOC single point with band energies (10 atoms, 48 k-points, bands at 14 k-points): 9 s on 16 vCPUs (AMD EPYC).", "Together these used 13 vCPU-minutes."]}}